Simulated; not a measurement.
{"formula": "Na2ZrSe3", "space_group": "C2/m", "property": "electronic permittivity and Born charges", "method": {"name": "HSE06 perturbation theory, with the ions held, on the structure from r²SCAN", "program": "dft", "known_error": "In our tests of HSE06 on 19 crystals without moments, the electronic permittivity was typically 2% from the measured one, and at worst 35% too low."}, "notes": ["The indices and the reflectance, at normal incidence, hold well below the gap and above the vibrations, and the polarisability is by Clausius and Mossotti's relation. A single permittivity is a mean over directions, and the single index and the reflectance follow from the mean electronic permittivity. The principal indices are listed lowest first, and the birefringence is their spread.", "Tensors have x along a and y in the plane of a and b, and a Born tensor is that of the atom at its site's listed position, with a row for each direction of the field. An element's sites are numbered in the structure's order.", "The structure's stability wasn't tested in HSE06.", "The remaining notes are on the crystal's structure and ground state.", "The gap in r²SCAN is typically 20 to 30% too narrow, by our tests."], "values": {"electronic_permittivity": 6.21, "refractive_index": 2.49, "principal_refractive_indices": [2.236, 2.596, 2.625], "birefringence": 0.389, "reflectance_below_the_gap": 0.183, "electronic_polarisability_Å3_per_formula_unit": 21.8, "electronic_permittivity_tensor": [[6.89, 0, 0.02], [0, 6.74, 0], [0.02, 0, 5.0]], "born_charges_e": [{"site": "Na1", "mean": 1.32, "tensor": [[0.8, 0, 0.05], [0, 1.37, 0], [-0.02, 0, 1.8]]}, {"site": "Na2", "mean": 0.98, "tensor": [[1.28, 0, 0], [0, 1.3, 0], [-0.01, 0, 0.37]]}, {"site": "Na3", "mean": 1.33, "tensor": [[1.22, 0, 0], [0, 0.95, 0], [0.02, 0, 1.81]]}, {"site": "Zr", "mean": 5.05, "tensor": [[6.34, 0, 0.04], [0, 6.11, 0], [0.04, 0, 2.7]]}, {"site": "Se1", "mean": -2.52, "tensor": [[-1.85, 0, -0.56], [0, -3.8, 0], [-0.48, 0, -1.91]]}, {"site": "Se2", "mean": -2.5, "tensor": [[-3.38, -0.91, 0.25], [-0.86, -2.29, -0.48], [0.22, -0.42, -1.84]]}]}, "structure": {"cell": {"a": 6.955, "b": 12.061, "c": 7.247, "beta": 108.88}, "sites": [["Na", "2a", 0, 0, 0], ["Na", "2d", 0, 0.5, 0.5], ["Na", "4g", 0, 0.3425, 0], ["Zr", "4h", 0, 0.1686, 0.5], ["Se", "4i", 0.2157, 0, 0.7238], ["Se", "8j", 0.244, 0.1801, 0.2747]], "relaxed_in": "r²SCAN", "starting_structure": "a measured one from the Crystallography Open Database"}, "ground_state": {"method": "r²SCAN", "program": "dft", "energy_above_hull_meV_per_atom": 0, "magnetic_order": "none"}, "run_times": {"this_property": ["HSE06 single point (12 atoms, 3×3×3 k-mesh): 15 s on 16 vCPUs (AMD EPYC).", "HSE06 DFPT permittivity and Born charges with their ground state (12 atoms, 3×3×3 k-mesh, further k-points of its own for the field's response): 3.1 min on 32 vCPUs (AMD EPYC).", "Together these used 1.7 vCPU-hours."]}}